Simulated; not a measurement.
{"formula": "BaNH", "space_group": "Cmcm", "property": "effective masses", "method": {"name": "r²SCAN without spin–orbit coupling or phonons, as the bare bands' conductivity masses, averaged over each edge's carriers at 300 K", "program": "The DFT code and BoltzTraP2 26.3.1", "known_error": "In our tests against HSE06 with spin–orbit coupling, r²SCAN's mean masses were 8% off for the electrons of 12 semiconductors and 13% off for the holes of nine, which were mostly too light."}, "notes": ["A carrier's mass is the harmonic mean over directions.", "The distance to the next band is the least at one k-point, among the states within 0.1 eV of the edge.", "Coordinates of k are in the reciprocal axes of the conventional cell.", "The remaining notes are on the crystal's structure and ground state.", "The gap in r²SCAN is typically 20 to 30% too narrow, by our tests."], "values": {"electron_mass_mₑ": 0.4, "electron_masses_by_direction_mₑ": {"along b": 0.29, "along a": 0.48, "along c": 0.5}, "electron_density_of_states_mass_mₑ": 0.44, "effective_density_of_conduction_states_at_300_K_per_cm3": 7.2e+18, "conduction_bottom_at": "Γ", "distance_to_the_next_conduction_band_eV": 0.96, "hole_mass_mₑ": 0.99, "hole_masses_by_direction_mₑ": {"along a": 0.47, "along b": 1.9, "along c": 2.7}, "hole_density_of_states_mass_mₑ": 1.4, "effective_density_of_valence_states_at_300_K_per_cm3": 4.2e+19, "valence_top_at": "zone-boundary point k = (0, 1, 0)", "distance_to_the_next_valence_band_eV": 0.0}, "structure": {"cell": {"a": 5.613, "b": 6.575, "c": 5.922}, "sites": [["Ba", "4c", 0, 0.1957, 0.25], ["N", "4c", 0, 0.8095, 0.25], ["H", "4c", 0, 0.6517, 0.25]], "relaxed_in": "r²SCAN", "starting_structure": "a calculated one from the Alexandria database"}, "ground_state": {"method": "r²SCAN", "program": "dft", "energy_above_hull_meV_per_atom": 0, "magnetic_order": "none"}, "run_times": {"this_property": ["r²SCAN single point with band energies, 6 runs (6 atoms, 96 k-points): from 6 s (bands at 21 k-points) to 15 s (bands at 320 k-points) on 4 vCPUs (Intel Xeon), summing to 66 s.", "BoltzTraP2, band interpolation and Boltzmann transport (6 atoms, 6 bands, 616 irreducible k-points): 37 s on 4 vCPUs (AMD EPYC).", "Together these used 6.9 vCPU-minutes."]}}